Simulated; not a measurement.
{"formula": "PdSn2", "space_group": "I4_1/acd", "property": "relaxed structure and ground state", "method": {"name": "HSEsol", "program": "dft", "in_general": "The crystal is relaxed with density functional theory in a plane-wave PAW code, using HSEsol, a hybrid of PBEsol with a quarter of exact exchange at short range, with spin. DFT starts from a learned potential's guess (PET-MAD or PET-OMat) where that lies near the starting structure, and from the starting structure too where the guess goes far. A few collinear magnetic orders are tried wherever a moment survives, and the relaxation keeps the starting symmetry unless such an order lowers it. All this is at 0 K, for perfectly ordered crystals, without zero-point energy, spin–orbit coupling, a Hubbard U or long-range dispersion forces. Here r²SCAN relaxes each crystal first and searches its magnetic orders. HSEsol then relaxes it again on a coarser k-mesh, and its energy is corrected to the usual mesh by the change that r²SCAN shows between the two. In HSE06, where we tested it, that leaves an error of about 2 meV per atom in an insulator, and up to 20 in a metal. Where both functionals give a crystal no moments and a gap of over 0.15 eV, and r²SCAN shows that the coarser mesh displaces its structure, that is corrected in the same way.", "caveats": ["HSEsol keeps HSE06's screening length, which HSE06's authors chose partly by its agreement with 13 solids' measured band gaps."]}, "notes": ["HSEsol began from r²SCAN's result, and ran on a coarser k-mesh. Its energy is corrected to the usual mesh by the change that r²SCAN shows between the two, which in a metal leaves it uncertain by 5 to 20 meV per atom."], "structure": {"origin_choice": 2, "cell": {"a": 6.484, "c": 23.98}, "sites": [["Pd", "16d", 0, 0.25, 0.3163], ["Sn", "16e", 0.2477, 0, 0.25], ["Sn", "16f", 0.1583, 0.4083, 0.125]], "relaxed_in": "HSEsol", "starting_structure": "a measured one from the Crystallography Open Database", "before_relaxation": {"space_group": "I4_1/acd", "origin_choice": 2, "cell": {"a": 6.491, "c": 24.353}, "sites": [["Pd", "16d", 0, 0.25, 0.3167], ["Sn", "16e", 0.2474, 0, 0.25], ["Sn", "16f", 0.1578, 0.4078, 0.125]]}}, "values": {"volume_Å3_per_atom": 21.01, "density_g_per_cm3": 9.06, "formation_energy_eV_per_atom": -0.473, "band_gap_eV": 0.0, "magnetic_order": "none"}, "measured": ["Measured at an unlisted temperature: a = 6.491 Å and c = 24.353 Å (Solid State Sciences 6, 147, 2004; COD 1536200). The relaxed volume is 1.7% smaller. In the measured cell, the relaxed fractional coordinates put every atom within 0.01 Å of its measured place."], "notes_on_the_results": {"notes": ["Relaxed PdSn₂: space group I4_1/acd, 24 atoms in the primitive cell, 21.01 Å³ per atom, 9.06 g/cm³", "Neighbours: Pd has 8 Sn (2 at 2.78, 2 at 2.80 and 4 at 2.82 Å) and 1 Pd at 2.81 Å. Sn1 has 4 Pd (2 at 2.78 and 2 at 2.80 Å) and 6 Sn (2 at 3.12 and 4 at 3.24 Å). Sn2 has 4 Pd at 2.82 Å and 3 Sn (1 at 2.90 and 2 at 3.12 Å).", "Formation energy: −0.473 eV per atom, from fcc Pd (space group Fm-3m, ferromagnetic in the lowest state that our search found in HSEsol, unlike the real metal) and grey Sn (space group Fd-3m).", "Magnetism: no moments. No lower state with moments came from a search in r²SCAN, or from a start with high spins in HSEsol.", "r²SCAN had relaxed the crystal to 21.83 Å³ per atom.", "Band gap (HSEsol): none, so it is a metal."]}, "run_times": {"this_calculation": ["The learned potential PET-MAD, first guess at the structure, which DFT may not use (24 atoms): 11 s on 4 vCPUs (AMD EPYC).", "r²SCAN single point, 3 runs (24 atoms): from 26 s (64 k-points, light settings) to 34 s (25 k-points, spin-polarised) on 4 vCPUs (Intel Xeon), summing to 88 s.", "r²SCAN single point, 4 runs (24 atoms): from 12 s (64 k-points, spin-polarised, light settings) to 14 s (243 k-points) on 16 vCPUs (AMD EPYC), summing to 53 s.", "r²SCAN relaxation (24 atoms, 72 k-points, 4 steps): 12 s on 16 vCPUs (AMD EPYC).", "HSEsol single point, 3 runs (24 atoms, 25 k-points): from 1.7 min to 9.4 min (spin-polarised) on 32 vCPUs, summing to 15 min.", "HSEsol relaxation (24 atoms, 25 k-points, 7 steps): 18 min on 32 vCPUs (Intel Xeon).", "Together these used 18 vCPU-hours."]}}